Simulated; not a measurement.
{"formula": "Hf2NiPdCu2Ga2", "space_group": "P-4m2", "property": "electric field gradients and quadrupole couplings", "method": {"name": "r²SCAN", "program": "our DFT code", "known_error": "In our tests on 74 crystals, 83 quadrupole couplings of various elements lay typically 10% from the measured ones, and within 25% four times in five, though small ones can be far off."}, "notes": ["The gradients are for atoms at rest. Vzz is the tensor's principal value of largest size. A coupling is the size of eQVzz/h, for the isotope's tabulated quadrupole moment Q (Stone, IAEA, INDC(NDS)-0833, 2021). A site's number counts its element's sites in the structure's order.", "Spin–orbit coupling is left out, which can move the gradients at and beside Hf. In our tests it moved some heavy elements' by next to nothing, and Bi's in Bi₂Se₃ by over half.", "The gradient at Pd is what is left of large parts that cancel. In our repeats of gradients over 0.3 × 10²¹ V/m² that passed our other checks, our DFT code's and VASP's sizes differed by over a quarter at 3 of 36 sites of Pd and 12 of 55 of Pt.", "The gradient at Ni is less sure than the known error says. In our repeats of gradients over 0.3 × 10²¹ V/m² that passed our other checks, our DFT code's and VASP's sizes differed by over a quarter at 17 of 48 sites of Ni and 12 of 44 of Ir, against 4% of all others."], "caution": "Some of these results are doubtful; see the notes after them.", "values": {"sites": {"Hf": {"Vzz_1e21_V_per_m2": -2.41, "asymmetry": 0.92, "isotope": "177Hf", "quadrupole_coupling_size_MHz": 197, "highest_NQR_line_MHz": 38.3}, "Ni": {"Vzz_1e21_V_per_m2": 0.24, "asymmetry": 0.0, "isotope": "61Ni", "quadrupole_coupling_size_MHz": 0.926, "highest_NQR_line_MHz": 0.463}, "Pd": {"Vzz_1e21_V_per_m2": -0.25, "asymmetry": 0.0, "isotope": "105Pd", "quadrupole_coupling_size_MHz": 3.97, "highest_NQR_line_MHz": 1.19}, "Cu1": {"Vzz_1e21_V_per_m2": 0.69, "asymmetry": 0.0, "Vzz_axis": "along c", "isotope": "63Cu", "quadrupole_coupling_size_MHz": 3.67, "highest_NQR_line_MHz": 1.84}, "Cu2": {"Vzz_1e21_V_per_m2": 0.17, "asymmetry": 0.0, "Vzz_axis": "along c", "isotope": "63Cu", "quadrupole_coupling_size_MHz": 0.905, "highest_NQR_line_MHz": 0.452}, "Ga": {"Vzz_1e21_V_per_m2": 1.27, "asymmetry": 0.28, "isotope": "69Ga", "quadrupole_coupling_size_MHz": 5.25, "highest_NQR_line_MHz": 2.66}}}, "structure": {"cell": {"a": 4.321, "c": 6.31}, "sites": [["Hf", "2g", 0, 0.5, 0.2382], ["Ni", "1a", 0, 0, 0], ["Pd", "1c", 0.5, 0.5, 0.5], ["Cu", "1b", 0.5, 0.5, 0], ["Cu", "1d", 0, 0, 0.5], ["Ga", "2g", 0, 0.5, 0.7604]], "relaxed_in": "r²SCAN", "starting_structure": "a calculated one from the Open Quantum Materials Database"}, "ground_state": {"method": "r²SCAN", "program": "our DFT code", "energy_above_hull_meV_per_atom": 69, "magnetic_order": "none"}, "notes_on_the_results": {"notes": ["At Cu2, a coarser mesh of k-points changes the gradient by 7%.", "By Löwdin's projections, Cu1's d orbitals hold 9.67 electrons, and dxy + dx²−y² − (dxz + dyz)/2 − dz² is 0.00, with z along the axis of Vzz; Cu2's d orbitals hold 9.69 electrons, and dxy + dx²−y² − (dxz + dyz)/2 − dz² is 0.00, with z along the axis of Vzz. These counts move charge from anions to cations, so they compare only between sites with like neighbours, and to about 0.03 electron. A positive imbalance makes Vzz more positive, but uneven p orbitals, which aren't counted, often outweigh it.", "At Hf, Ni, Pd and Ga, a coarser mesh of k-points may change the gradient by up to a quarter, or by 0.04 × 10²¹ V/m² where it is small.", "Where the asymmetry is near 1, Vzz's sign and axis say little."]}, "run_times": {"this_property": ["Our DFT code, r²SCAN single point with electric field gradients (8 atoms, 3,388 k-points): 43 s on 16 vCPUs (AMD EPYC).", "Our DFT code, r²SCAN single point with electric field gradients (8 atoms, 1,620 k-points): 89 s on 4 vCPUs (AMD EPYC).", "Our DFT code, r²SCAN single point (8 atoms, 720 k-points): 51 s on 4 vCPUs (AMD EPYC).", "Together these used 21 vCPU-minutes."]}}